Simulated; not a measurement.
{"formula": "Ba2YCu4O8", "space_group": "Cmmm", "property": "relaxed structure and ground state", "method": {"name": "rVV10", "program": "VASP 6.6.1", "in_general": "The crystal is relaxed with density functional theory in VASP, a plane-wave PAW code, using rVV10, a nonlocal van der Waals functional, with spin. DFT starts from a learned potential's guess (PET-MAD or PET-OMat) where that lies near the starting structure, and from the starting structure too where the guess goes far. A few collinear magnetic orders are tried wherever a moment survives, and the relaxation keeps the starting symmetry unless such an order lowers it. All this is at 0 K, for perfectly ordered crystals, without zero-point energy, spin–orbit coupling or a Hubbard U. VASP gives the energies, forces and stresses, and our own optimiser moves the atoms and the cell, with the stress corrected for the finite cutoff."}, "structure": {"cell": {"a": 3.929, "b": 27.439, "c": 3.879}, "sites": [["Ba", "4i", 0, 0.1361, 0], ["Y", "2a", 0, 0, 0], ["Cu", "4j", 0, 0.2872, 0.5], ["Cu", "4j", 0, 0.438, 0.5], ["O", "4i", 0, 0.448, 0], ["O", "4j", 0, 0.0524, 0.5], ["O", "4j", 0, 0.2178, 0.5], ["O", "4j", 0, 0.3549, 0.5]], "relaxed_in": "rVV10", "starting_structure": "a measured one from the Crystallography Open Database", "before_relaxation": {"space_group": "Cmmm", "cell": {"a": 3.871, "b": 27.231, "c": 3.84}, "sites": [["Ba", "4i", 0, 0.135, 0], ["Y", "2a", 0, 0, 0], ["Cu", "4j", 0, 0.287, 0.5], ["Cu", "4j", 0, 0.4386, 0.5], ["O", "4i", 0, 0.4475, 0], ["O", "4j", 0, 0.0521, 0.5], ["O", "4j", 0, 0.2182, 0.5], ["O", "4j", 0, 0.3544, 0.5]]}}, "values": {"volume_Å3_per_atom": 13.94, "density_g_per_cm3": 5.92, "formation_energy_eV_per_atom": -1.87, "band_gap_eV": 0.0, "magnetic_order": "none"}, "measured": ["Measured at 295 K: a = 3.871 Å, b = 27.231 Å and c = 3.840 Å (Lightfoot et al., Acta Crystallographica C, 1991; COD 1000031). The relaxed volume is 3.3% larger. In the measured cell, the relaxed fractional coordinates put every atom within 0.03 Å of its measured place."], "notes_on_the_results": {"notes": ["Relaxed Ba₂YCu₄O₈: space group Cmmm, 15 atoms in the primitive cell, 13.94 Å³ per atom, 5.92 g/cm³", "Neighbours: Ba has 10 O at 2.77 to 3.03 Å. Y has 8 O (4 at 2.41 and 4 at 2.43 Å) [YO₈ cube]. Cu1 has 4 O (1 at 1.86, 1 at 1.91 and 2 at 1.97 Å) [CuO₄ square, angles 86 to 94°]. Cu2 has 5 O (2 at 1.96, 2 at 1.98 and 1 at 2.28 Å) [CuO₅ square pyramid]. O1 and O2 have 2 Cu at 1.96 to 1.98 Å (164 to 165° apart), 2 Y at 2.41 to 2.43 Å and 2 Ba at 3.00 to 3.03 Å. O3 has 3 Cu (1 at 1.91 and 2 at 1.97 Å) and 2 Ba at 2.96 Å. O4 has 2 Cu at 1.86 and 2.28 Å (180° apart) and 4 Ba at 2.77 Å. The shortest Cu–Cu distance is 2.83 Å, Y–Cu 3.24 Å, Ba–Cu 3.43 Å, Ba–Y 3.73 Å, Ba–Ba 3.88 Å and Y–Y 3.88 Å.", "Formation energy: −1.870 eV per atom, from bcc Ba (space group Im-3m), hcp Y (space group P6_3/mmc), fcc Cu (space group Fm-3m) and O₂ molecules.", "Magnetism: no moments. No lower state came from starting with parallel or opposed spins. The first, coarse run had moments, which died in the relaxation.", "Band gap (rVV10): none, so it is a metal. The density of states at the Fermi level, averaged over about 0.1 eV, is 0.26 per eV per atom."]}, "run_times": {"this_calculation": ["VASP, rVV10 single point, 7 runs: from 76 s (15 atoms, 100 k-points, light settings) to 7.0 min (30 atoms, 50 k-points, spin-polarised, light settings) on 32 vCPUs, summing to 18 min.", "The learned potential PET-OMat, finite-difference Hessian to precondition DFT's relaxation, 3 runs (15 atoms): 10 s each on 4 vCPUs (AMD EPYC), summing to 30 s.", "VASP, rVV10 relaxation, 3 runs (15 atoms): from 6.2 min (196 k-points, 3 steps) to 21 min (112 k-points, spin-polarised, 4 steps) on 32 vCPUs (AMD EPYC), summing to 41 min.", "VASP, rVV10 single point, with its SCF unconverged, 8 runs (spin-polarised, light settings): from 31 min (15 atoms, 77 k-points) to 79 min (30 atoms, 60 k-points) on 32 vCPUs, summing to 6.7 h.", "VASP, check of an input that wasn't run, unfinished, 4 runs: 2 s each on 32 vCPUs (AMD EPYC), summing to 8 s.", "VASP, rVV10 single point with band energies (15 atoms, 196 k-points, bands at 129 k-points): 2.9 min on 32 vCPUs (AMD EPYC).", "Together these used 248 vCPU-hours."]}}